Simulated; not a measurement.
{"formula": "RbCeCoSe3", "space_group": "Cmcm", "property": "relaxed structure and formation energy", "method": {"name": "r²SCAN+rVV10", "program": "dft", "known_error": "On compounds with a large volume per atom in our tests, it missed measured formation enthalpies by 0.06 eV per atom and volumes by 1.7% on average. Its competing phases and elements may have used any of our builds. Put on one zero, their energies agreed within 0.13 meV per atom in nine of ten, but about one magnetic run in fifty ended in another state."}, "notes": ["A learned potential took the relaxation's first steps, and DFT finished it. No distortion of lower symmetry was looked for, except any that an order of spins or orbitals brings, so the crystal may be unstable against one.", "The hull is built from a list of measured and predicted phases of these elements, in the same method. Most of those were relaxed by a learned potential and then loosely by DFT, which in a few left the potential's cell as it was.", "In our tests the cohesive energies of 22 transition metals missed by 0.4 eV per atom on average, and a compound carries its elements' errors in proportion.", "A label such as Se1 counts that element's sites, in the structure's order.", "Our list of phases has no other structure of this formula, so none was compared.", "r²SCAN leaves the 4f electron of trivalent Ce at the Fermi level, which can make an insulator a metal. A partly filled 4f shell has several states in r²SCAN, and a calculation can end in one that is up to 0.1 eV per atom above the lowest.", "Without a U, r²SCAN+rVV10 can turn an insulating sulfide or selenide with moments into a metal, as r²SCAN did GaV₄S₈ in our tests, though most such metals had no gap in HSE06 either.", "r²SCAN+rVV10 can give a metal moments that are too large, or that the real one lacks, and can choose the wrong order.", "The moment on Ce is the spin alone, without the orbital moment, which opposes the spin and is usually larger.", "r²SCAN puts the magnetic metals Cr, Fe and Co too low in energy beside many of their compounds, so this crystal's energy above the hull may be too high."], "caution": "Some of these results are doubtful; see the notes after them.", "structure": {"cell": {"a": 4.19, "b": 14.949, "c": 11.023}, "sites": [["Rb", "4c", 0, 0.2593, 0.25], ["Ce", "4a", 0, 0, 0], ["Co", "4c", 0, 0.5346, 0.25], ["Se", "4c", 0, 0.9396, 0.25], ["Se", "8f", 0, 0.3743, 0.5698]], "relaxed_in": "r²SCAN+rVV10", "before_relaxation": {"source": "a calculated one from the Alexandria database", "space_group": "Cmcm", "cell": {"a": 4.148, "b": 15.393, "c": 10.905}, "sites": [["Rb", "4c", 0, 0.2572, 0.25], ["Ce", "4a", 0, 0, 0], ["Co", "4c", 0, 0.5288, 0.25], ["Se", "4c", 0, 0.94, 0.25], ["Se", "8f", 0, 0.3799, 0.5708]]}}, "values": {"formation_energy_eV_per_atom": -1.427, "energy_above_hull_meV_per_atom": 19, "cohesive_energy_eV_per_atom": 4.47, "band_gap_eV": 0.0, "states_at_fermi_level_per_eV_per_atom": 0.41, "unenhanced_sommerfeld_coefficient_mJ_per_K2_per_mol_of_atoms": 0.97, "density_g_per_cm3": 5.02, "volume_Å3_per_atom": 28.77, "magnetic_order": "antiferromagnetic", "kind_of_order_is_decided_in_this_method": false, "net_moment_μB_per_formula_unit": 0.0, "dimensions_of_bonding": 3, "is_polar": false, "nearest_neighbours_Å": {"Co–Se": 2.41, "Ce–Se": 2.9, "Rb–Se": 3.41}, "neighbours": {"Rb": "8 Se (2 at 3.41, 4 at 3.51 and 2 at 3.92 Å)", "Ce": "6 Se (2 at 2.90 and 4 at 2.92 Å) [CeSe₆ octahedron]", "Co": "4 Se (2 at 2.41 and 2 at 2.53 Å) [CoSe₄ tetrahedron]", "Se1": "2 Co at 2.53 Å (112° apart), 2 Ce at 2.90 Å and 2 Rb at 3.41 Å", "Se2": "1 Co at 2.41 Å, 2 Ce at 2.92 Å and 3 Rb (2 at 3.51 and 1 at 3.92 Å)"}, "shortest_distances_of_other_pairs_Å": {"Ce–Co": 3.5, "Rb–Co": 3.96}, "lowest_mixture_of_other_formulas": [{"formula": "RbCeSe2", "space_group": "R-3m", "share_of_atoms": 0.667, "formation_energy_eV_per_atom": -2.017, "structure_is_from": "the Materials Project"}, {"formula": "Co3Se4", "space_group": "Fd-3m", "share_of_atoms": 0.292, "formation_energy_eV_per_atom": -0.346, "structure_is_from": "the Materials Project"}, {"formula": "Co", "share_of_atoms": 0.042}], "energy_above_that_mixture_meV_per_atom": 19}, "notes_on_the_results": {"notes": ["The states at the Fermi level are averaged over about 0.1 eV. Its bands overlap so little that this average may be what gives it most of them, so they and the Sommerfeld coefficient are only rough.", "Through its 6 Se, Ce shares edges with 2 Ce and 4 Co, and corners with 2 Ce (Ce–Se–Ce 144°). Through its 4 Se, Co shares edges with 4 Ce, and corners with 2 Co (Co–Se–Co 112°). That count leaves out Rb.", "The formation energy is relative to bcc Rb, fcc Ce, ferromagnetic fcc Co (lower in r²SCAN+rVV10 than its usual form) and trigonal Se.", "The magnetic order is undecided, since the lowest states are too close to rank with confidence.", "Any gap is under 0.05 eV, as the valence and conduction bands touch or nearly do. They are at most 0.01 eV apart."]}, "run_times": {"relaxation_and_ground_state": ["The learned potential PET-OMat, first guess at the structure, which DFT may not use (12 atoms): 10 s on 4 vCPUs (AMD EPYC).", "r²SCAN+rVV10 single point (12 atoms, 48 k-points, spin-polarised): 8.2 min on 4 vCPUs (Intel Xeon).", "r²SCAN+rVV10 single point, 2 runs (spin-polarised, light settings): 6.8 min (24 atoms, 60 k-points) and 7.0 min (12 atoms, 120 k-points) on 16 vCPUs (Intel Xeon).", "r²SCAN+rVV10 relaxation (12 atoms, 120 k-points, spin-polarised, 5 steps): 29 s on 16 vCPUs (Intel Xeon).", "r²SCAN+rVV10 single point (12 atoms, 120 k-points, light settings): 35 s on 4 vCPUs (Intel Xeon).", "r²SCAN+rVV10 single point, 10 runs (spin-polarised): from 6 s (12 atoms, 120 k-points, light settings) to 85 s (24 atoms, 72 k-points, light settings) on 16 vCPUs, summing to 5.9 min.", "r²SCAN+rVV10 single point with band energies (24 atoms, 144 k-points, bands at 86 k-points, spin-polarised): 3.2 min on 16 vCPUs (Intel Xeon).", "Together these used 6.8 vCPU-hours."]}}